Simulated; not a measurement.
{"material": "amorphous P₁₄Se₈₆", "family": "selector and phase-change alloys", "design": {"base": "Se", "second": "P", "second_percent": 14, "third": null, "third_percent": 0, "fourth": null, "fourth_percent": 0}, "nominal_atomic_percent": {"P": 14.0, "Se": 86.0}, "method": "One cell of this glass, which learned potentials quenched from the melt and DFT then relaxed. One cell's values scatter about the glass's. The melts were cooled under a load, which was chosen to bring six trial glasses near their measured densities. So fast a quench leaves more disorder than a real glass has, and the composition may really crystallise or unmix. VASP then calculated the cells in r²SCAN+rVV10 at one k-point, without spin. A cell counts as relaxed if no force is over 0.15 eV/Å. A learned potential proposes how the ions follow a strain or a field, and directions in which it slides are pinned. That can leave one cell's modulus a fifth too high. The moduli are Voigt's averages, an upper bound. Neighbours are counted within 0.4 Å of the sum of their covalent radii but not across four-membered rings, and their means are over the atoms. The mean bond length averages each kind of bond's median. The formation energy is from the elements' crystals and molecules, whose runs had their own cutoff and k-meshes, with no correction. The electrons' responses are plain r²SCAN's. The spectrum is of independent electrons on a finer mesh, with the empty bands raised by HSE06's shift. Tauc's line is fitted where α is 100,000 to 400,000 per cm. The index is at 1550 nm, from that spectrum alone. The index leaves out the defects' absorption, below the Tauc gap or under 0.25 eV in r²SCAN. A nearly gapless cell's index can be a fifth from the others'.", "check_against_measurements": {"summary": "Against measurements on chalcogenide films and glasses, this method's mean error, and its root-mean-square error in a change, were: density 3% low and 4% (32 cases, and 1 with no value); Young's modulus 14% low and 20% (32 cases); index 7% high and 11% (18 cases); dielectric constant κ 4% high and 24% (8 cases, and 2 with no value); Tauc gap 22% low and 29% (27 cases). Over amorphous materials of all sorts, they were 1% high and 2% for 50 bond lengths, and 1% high and 13% for 53 coordination numbers. Between like materials the Tauc gap did no better than predicting no change. There were too few cases to judge dielectric constant κ. No formation energy or thermal conductivity was compared.", "properties": {"density": {"bar": "met", "least_change_taken_as_resolved": "10%"}, "Young's modulus": {"bar": "missed, with an error in a change of 20%, against a bar of 13% and 44% for predicting no change", "least_change_taken_as_resolved": "22%"}, "refractive index": {"bar": "missed, with an error in a change of 11%, against a bar of 3.5% and 22% for predicting no change", "least_change_taken_as_resolved": "13%"}, "mean bond length": {"bar": "missed, with an error in a change of 2.7% among films, against a bar of 2% and 22% for predicting no change", "least_change_taken_as_resolved": "4%"}, "mean coordination number": {"bar": "missed, with an error in a change of 13% (15% among films), against a bar of 10% and 69% for predicting no change", "least_change_taken_as_resolved": "17%"}}, "failed": {"Tauc gap, between like materials": "an error in a change of 29%, against a bar of 9% and 24% for predicting no change"}}, "atoms_in_the_cell": {"P": 14, "Se": 86}, "density_g_per_cm3": 4.068, "youngs_modulus_gpa": 14.76, "mean_coordination": 2.12, "mean_bond_length_angstrom": 2.322, "formation_energy_ev_per_atom": 0.07, "refractive_index": 2.721, "tauc_gap_ev": 1.639, "bulk_modulus_gpa": 11.77, "shear_modulus_gpa": 5.717, "hse06_gap_between_levels_at_gamma_ev": 0.278, "failures": ["It gave no response to a field. Its gap in r²SCAN is under 0.25 eV, which is too narrow for a finite field."], "structure_from_the_learned_potential": {"cubic_cell_side_angstrom": 14.472, "positions_angstrom": {"P": [[11.433, 0.372, 11.221], [13.796, 9.563, 8.75], [7.343, 10.428, 4.637], [12.738, 5.256, 3.781], [2.263, 9.892, 2.959], [0.122, 0.556, 9.602], [2.268, 11.326, 13.764], [8.641, 0.068, 9.061], [6.622, 8.39, 13.307], [11.515, 2.601, 0.387], [8.086, 9.037, 1.512], [1.03, 13.72, 0.786], [3.864, 9.395, 11.323], [6.625, 1.181, 0.619]], "Se": [[2.037, 4.506, 12.108], [3.898, 5.713, 11.178], [0.13, 10.766, 2.27], [5.322, 4.195, 10.128], [12.375, 4.304, 9.994], [11.546, 9.559, 8.358], [8.509, 7.039, 13.178], [3.01, 1.767, 3.824], [4.323, 11.433, 5.155], [11.544, 8.031, 1.833], [0.444, 4.834, 4.33], [5.091, 7.65, 0.043], [5.162, 6.989, 4.946], [11.751, 3.421, 4.246], [8.969, 4.926, 8.349], [10.454, 1.41, 9.443], [13.762, 11.873, 4.128], [6.257, 9.373, 2.925], [8.453, 5.901, 4.999], [6.115, 8.898, 11.144], [8.619, 3.833, 6.343], [2.237, 10.052, 5.194], [11.077, 11.562, 12.246], [8.707, 8.726, 7.114], [11.029, 13.894, 6.542], [5.303, 0.587, 11.98], [0.619, 2.76, 1.423], [8.296, 5.848, 11.199], [9.694, 10.433, 2.248], [12.229, 5.109, 12.207], [9.906, 13.59, 3.068], [3.97, 11.486, 12.269], [2.029, 14.006, 10.255], [13.446, 1.479, 11.373], [5.223, 3.487, 6.373], [1.805, 5.614, 14.148], [12.831, 8.662, 3.68], [3.66, 9.846, 9.113], [3.169, 12.773, 0.792], [1.019, 1.254, 14.157], [7.091, 12.548, 4.613], [9.454, 9.621, 4.729], [11.285, 0.376, 14.329], [7.096, 3.85, 11.614], [0.8, 14.311, 6.323], [0.489, 7.197, 11.237], [0.426, 12.63, 13.332], [9.465, 12.773, 7.825], [12.688, 5.907, 1.595], [7.569, 10.28, 14.142], [13.79, 1.558, 5.491], [7.267, 13.747, 0.079], [0.004, 9.489, 10.936], [11.216, 5.714, 8.51], [0.028, 11.312, 7.831], [3.764, 1.266, 10.428], [7.904, 3.065, 0.247], [11.96, 6.928, 5.065], [9.428, 10.49, 10.992], [10.57, 3.622, 13.033], [3.167, 2.312, 6.095], [0.946, 13.62, 4.127], [7.398, 1.358, 7.89], [12.222, 12.772, 10.614], [2.109, 7.662, 2.578], [4.81, 5.67, 6.985], [3.922, 12.762, 7.055], [11.951, 14.003, 1.96], [14.301, 7.483, 7.887], [6.41, 1.671, 2.832], [7.627, 5.203, 3.022], [5.055, 11.796, 8.828], [1.69, 6.92, 9.214], [10.559, 8.57, 10.259], [1.424, 6.881, 4.744], [9.851, 0.598, 4.867], [7.824, 13.601, 10.805], [13.627, 3.026, 7.418], [2.544, 4.121, 1.31], [6.576, 9.528, 6.569], [4.724, 1.839, 14.1], [5.171, 5.442, 3.301], [1.009, 2.465, 8.678], [1.66, 9.354, 14.203], [4.753, 0.187, 3.545], [9.709, 2.942, 1.788]]}}, "structure_relaxed_by_dft": {"cubic_cell_side_angstrom": 14.341, "positions_angstrom": {"P": [[11.256, 0.316, 11.16], [13.725, 9.466, 8.638], [7.118, 10.541, 4.609], [12.681, 5.105, 3.91], [2.133, 9.739, 2.891], [0.087, 0.598, 9.553], [2.27, 11.175, 13.619], [8.492, 0.02, 8.978], [6.667, 8.311, 13.122], [11.53, 2.617, 0.572], [7.795, 8.956, 1.577], [1.045, 13.688, 0.67], [3.927, 9.146, 11.24], [6.593, 1.173, 0.682]], "Se": [[2.262, 4.352, 11.891], [4.128, 5.575, 10.973], [0.031, 10.715, 2.228], [5.522, 4.076, 9.861], [12.183, 4.155, 9.958], [11.505, 9.366, 8.103], [8.399, 6.781, 13.252], [2.893, 1.868, 3.685], [3.932, 11.34, 5.126], [11.494, 7.731, 1.818], [0.511, 4.591, 4.345], [4.971, 7.911, 14.281], [5.025, 7.118, 4.691], [11.541, 3.355, 4.419], [8.889, 5.32, 8.241], [10.253, 1.395, 9.399], [13.539, 11.706, 4.174], [5.987, 9.84, 2.763], [8.423, 5.967, 4.919], [6.202, 8.783, 10.946], [8.397, 3.998, 6.422], [2.082, 9.743, 5.157], [11.021, 11.36, 12.1], [8.03, 8.622, 7.518], [11.004, 13.738, 6.544], [5.284, 0.581, 11.961], [0.655, 2.79, 1.175], [8.418, 5.614, 11.248], [9.472, 10.308, 2.334], [12.305, 5.081, 12.139], [9.839, 13.479, 3.111], [3.963, 11.271, 12.119], [2.035, 13.936, 10.157], [13.227, 1.488, 11.313], [5.107, 3.646, 6.236], [1.893, 5.627, 13.8], [12.726, 8.578, 3.626], [3.639, 9.604, 9.016], [3.157, 12.617, 0.757], [1.252, 1.268, 13.828], [7.029, 12.609, 4.938], [9.19, 9.554, 4.569], [11.241, 0.432, 14.281], [7.204, 3.586, 11.415], [0.815, 14.24, 6.313], [0.501, 7.003, 11.055], [0.441, 12.449, 13.176], [9.399, 12.602, 7.785], [12.791, 5.767, 1.694], [7.768, 10.135, 13.973], [13.594, 1.567, 5.438], [7.132, 13.572, 0.132], [14.303, 9.285, 10.849], [11.26, 5.675, 8.405], [0.081, 11.29, 7.879], [3.82, 1.247, 10.294], [7.922, 3.004, 0.27], [11.978, 6.865, 5.125], [9.382, 10.34, 10.791], [10.598, 3.735, 13.119], [3.053, 2.468, 5.956], [0.861, 13.461, 4.142], [7.231, 1.315, 7.83], [12.151, 12.65, 10.489], [1.985, 7.527, 2.416], [4.745, 5.841, 6.8], [3.624, 12.618, 7.07], [11.89, 13.795, 1.992], [0.015, 7.455, 7.685], [6.372, 1.648, 2.897], [7.642, 5.192, 2.959], [4.957, 11.61, 8.695], [1.811, 6.849, 9.078], [10.467, 8.392, 9.99], [1.503, 6.668, 4.621], [9.789, 0.602, 4.934], [7.674, 13.32, 10.675], [13.395, 3.024, 7.364], [2.531, 4.213, 1.226], [6.213, 9.415, 6.458], [4.726, 1.91, 14.036], [5.193, 5.495, 3.121], [0.959, 2.483, 8.614], [1.593, 9.212, 14.073], [4.599, 0.246, 3.516], [9.683, 2.962, 1.901]]}}, "run_times": ["melt and quench on a learned NEP in LAMMPS, and an anneal on PET-MAD-S 1.6, 6 runs (100 atoms): 734 to 847 s each on 4 vCPUs (AMD EPYC, Intel Xeon).", "r²SCAN+rVV10 relaxation in VASP, 6 runs (100 atoms): 863 to 2,503 s each on 16 vCPUs (AMD EPYC, Intel Xeon).", "r²SCAN response to a field in VASP, 3 runs (100 atoms): 1,433 to 3,371 s each on 16 vCPUs (AMD EPYC, Intel Xeon).", "r²SCAN+rVV10 force constants in VASP, 3 runs (100 atoms): 424 to 480 s each on 16 vCPUs (AMD EPYC, Intel Xeon).", "r²SCAN+rVV10 elastic constants in VASP, 5 runs (100 atoms): 728 to 1,172 s each on 16 vCPUs (AMD EPYC).", "HSE06 levels in VASP, 4 runs (100 atoms): 138 to 292 s each on 16 vCPUs (AMD EPYC, Intel Xeon).", "r²SCAN optical spectrum in VASP, 4 runs (100 atoms): 401 to 782 s each on 16 vCPUs (AMD EPYC, Intel Xeon).", "r²SCAN response to a field in VASP, with no result: 135 s on 16 vCPUs (AMD EPYC).", "r²SCAN+rVV10 elastic constants in VASP, with no result: 246 s on 16 vCPUs (AMD EPYC)."]}